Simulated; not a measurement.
{"formula": "Y2Ir4ZnSn3", "space_group": "P-4m2", "property": "Mössbauer parameters", "of": {"nucleus": "193Ir"}, "method": {"name": "r²SCAN", "program": "dft", "known_error": "These runs use's own PAW data, which differ from the ground state's."}, "notes": ["Spin–orbit coupling is left out, which can move the gradients at and beside Ir and Sn. In our tests it moved some heavy elements' by next to nothing, and Bi's in Bi₂Se₃ by over half."], "values": {"sites": {"Ir1": {"isomer_shift_mm_per_s": -0.82, "quadrupole_splitting_mm_per_s": 1.92, "Vzz_1e21_V_per_m2": 12.5, "asymmetry": 0, "Vzz_axis": "along c"}, "Ir2": {"isomer_shift_mm_per_s": -0.85, "quadrupole_splitting_mm_per_s": 1.85, "Vzz_1e21_V_per_m2": 12.0, "asymmetry": 0, "Vzz_axis": "along c"}, "Ir3": {"isomer_shift_mm_per_s": 0.55, "quadrupole_splitting_mm_per_s": 2.02, "Vzz_1e21_V_per_m2": 12.5, "asymmetry": 0.54, "Vzz_axis": "at right angles to c"}}, "mean_isomer_shift_mm_per_s": -0.14}, "structure": {"cell": {"a": 4.262, "c": 11.116}, "sites": [["Y", "2g", 0, 0.5, 0.2537], ["Ir", "1a", 0, 0, 0], ["Ir", "1b", 0.5, 0.5, 0], ["Ir", "2g", 0, 0.5, 0.6361], ["Zn", "1c", 0.5, 0.5, 0.5], ["Sn", "1d", 0, 0, 0.5], ["Sn", "2g", 0, 0.5, 0.8663]], "relaxed_in": "r²SCAN", "starting_structure": "a guess, made by putting other elements into a known structure and scaling its cell"}, "ground_state": {"method": "r²SCAN", "program": "dft", "energy_above_hull_meV_per_atom": 106, "magnetic_order": "none"}, "notes_on_the_results": {"notes": ["The parameters are for atoms at rest. Velocities are for the γ ray of 73 keV. The splitting has the sign of eQVzz, for the ground level's tabulated quadrupole moment Q of +751 mb (Stone, IAEA, INDC(NDS)-0833, 2021). A site's number counts its element's sites in the structure's order.", "By Löwdin's projections in the DFT code, Ir1's d orbitals hold 8.20 electrons, and dxy + dx²−y² − (dxz + dyz)/2 − dz² is −0.11, with z along the axis of Vzz; Ir2's d orbitals hold 8.20 electrons, and dxy + dx²−y² − (dxz + dyz)/2 − dz² is −0.11, with z along the axis of Vzz; Ir3's d orbitals hold 8.38 electrons, and dxy + dx²−y² − (dxz + dyz)/2 − dz² is −0.09, with z along the axis of Vzz. These counts move charge from anions to cations, so they compare only between sites with like neighbours, and to about 0.03 electron. A positive imbalance makes Vzz more positive, but uneven p orbitals, which aren't counted, often outweigh it.", "The isomer shift is against Ir metal, from the density at the nucleus by a straight line that is fitted to the measured shifts of 7 sites. So few sites make the known error itself unsure, and five of them are complex ions, which we calculated in salts of our own choice."]}, "run_times": {"this_property": ["r²SCAN single point with electric field gradients (10 atoms, 1,960 k-points): 2.4 min on 4 vCPUs (Intel Xeon).", "r²SCAN single point with electric field gradients on a coarser k-mesh as a check (10 atoms, 968 k-points): 45 s on 4 vCPUs (Intel Xeon).", "r²SCAN single point (10 atoms, 432 k-points): 88 s on 4 vCPUs (Intel Xeon).", "Together these used 19 vCPU-minutes."]}}